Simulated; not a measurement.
{"material": "amorphous Ta₇₂Hf₂₂Zr₆ oxide", "family": "optical oxide films and glasses", "design": {"base": "Ta", "second": "Hf", "second_percent": 22, "third": "Zr", "third_percent": 6, "fourth": null, "fourth_percent": 0}, "nominal_atomic_percent": {"Hf": 6.55, "O": 70.24, "Ta": 21.43, "Zr": 1.79}, "method": "One cell of this glass, which learned potentials quenched from the melt and DFT then relaxed. One cell's values scatter about the glass's. Springs kept the hot anions from pairing. So fast a quench leaves more disorder than a real glass has, and the composition may really crystallise or unmix. VASP then calculated the cells in r²SCAN+rVV10 at one k-point, without spin. A cell counts as relaxed if no force is over 0.15 eV/Å. A learned potential proposes how the ions follow a strain or a field, and directions in which it slides are pinned. That can leave one cell's modulus a fifth too high. The moduli are Voigt's averages, an upper bound. Neighbours are counted within 1.32 times the cation's usual distance to its three nearest anions, and their means are over the cations. The mean bond length averages each kind of bond's median. The formation energy is from the elements' crystals and molecules, whose runs had their own cutoff and k-meshes, with no correction. The electrons' responses are plain r²SCAN's. The spectrum is of independent electrons on a finer mesh, with the empty bands raised by HSE06's shift. Tauc's line is fitted where α is 30,000 to 200,000 per cm, and no gap is given where it ends well below the cells' lowest transitions. The index is at 633 nm, from ε∞ in a finite field, with that spectrum's dispersion.", "check_against_measurements": {"summary": "Against measurements on dense films and bulk glasses of oxides and oxynitrides, this method's mean error, and its root-mean-square error in a change, were: density 1% low and 5% (45 cases); Young's modulus 18% low and 21% (29 cases); index 1% high and 3% (34 cases); dielectric constant κ 3% low and 37% (76 cases); Tauc gap 13% low and 23% (31 cases, and 1 with no value). Over amorphous materials of all sorts, they were 1% high and 2% for 50 bond lengths, and 1% high and 13% for 53 coordination numbers. No formation energy or thermal conductivity was compared.", "properties": {"density": {"bar": "met", "least_change_taken_as_resolved": "12%"}, "Young's modulus": {"bar": "missed, with an error in a change of 21% (23% among films), against a bar of 11% and 64% for predicting no change", "least_change_taken_as_resolved": "26%"}, "refractive index": {"bar": "missed, with an error in a change of 4.1% among films, against a bar of 3.5% and 19% for predicting no change", "least_change_taken_as_resolved": "7%"}, "dielectric constant κ": {"bar": "missed, with an error in a change of 37% (45% among films), against a bar of 15% and 90% for predicting no change", "least_change_taken_as_resolved": "57%"}, "Tauc gap": {"bar": "missed, with an error in a change of 23%, against a bar of 9% and 39% for predicting no change", "least_change_taken_as_resolved": "26%"}, "mean bond length": {"bar": "missed, with an error in a change of 2.7% among films, against a bar of 2% and 22% for predicting no change", "least_change_taken_as_resolved": "4%"}, "mean coordination number": {"bar": "missed, with an error in a change of 13% (15% among films), against a bar of 10% and 69% for predicting no change", "least_change_taken_as_resolved": "17%"}}}, "atoms_in_the_cell": {"Hf": 6, "O": 71, "Ta": 22, "Zr": 2}, "density_g_per_cm3": 7.195, "youngs_modulus_gpa": 96.074, "mean_coordination": 5.6, "mean_bond_length_angstrom": 1.981, "formation_energy_ev_per_atom": -3.16, "static_dielectric_constant": 14.627, "refractive_index": 2.027, "tauc_gap_ev": 4.797, "bulk_modulus_gpa": 67.949, "shear_modulus_gpa": 37.993, "electronic_dielectric_constant": 3.955, "hse06_gap_between_levels_at_gamma_ev": 4.86, "failures": [], "structure_from_the_learned_potential": {"cubic_cell_side_angstrom": 11.375, "positions_angstrom": {"Hf": [[5.769, 3.4, 2.598], [5.09, 6.902, 3.097], [0.608, 1.143, 4.405], [7.59, 8.137, 5.6], [8.022, 6.607, 2.042], [0.182, 9.022, 8.761]], "O": [[3.638, 8.078, 11.087], [3.549, 0.008, 10.662], [0.63, 6.822, 1.335], [3.965, 3.686, 3.577], [0.039, 7.222, 5.511], [8.069, 1.237, 5.757], [2.312, 3.78, 1.078], [1.255, 2.907, 3.672], [8.009, 5.02, 0.807], [10.432, 10.492, 1.029], [3.747, 8.357, 2.414], [5.33, 1.12, 5.742], [1.944, 8.519, 4.649], [8.251, 10.377, 10.445], [10.7, 3.803, 8.41], [9.037, 1.559, 8.743], [2.569, 6.659, 7.226], [11.052, 1.258, 2.583], [3.865, 10.381, 4.499], [6.862, 7.597, 3.829], [10.456, 11.115, 4.914], [1.654, 5.549, 4.169], [0.366, 9.477, 6.785], [0.972, 1.178, 11.178], [3.241, 4.828, 8.979], [8.615, 6.401, 6.044], [11.193, 1.817, 6.112], [9.014, 5.302, 9.532], [6.896, 8.38, 7.446], [10.711, 8.549, 10.653], [6.129, 0.99, 10.788], [1.129, 10.601, 3.818], [5.093, 1.595, 1.94], [9.382, 5.923, 3.374], [4.862, 5.905, 10.466], [9.628, 6.843, 0.601], [10.874, 8.53, 3.215], [6.142, 10.376, 1.325], [1.422, 2.278, 8.491], [3.466, 0.935, 7.937], [4.256, 9.913, 7.178], [5.038, 3.92, 0.747], [10.855, 4.426, 5.803], [1.651, 7.892, 9.223], [5.648, 9.487, 10.156], [3.299, 11.141, 1.85], [2.34, 0.979, 5.451], [8.724, 8.635, 1.784], [3.355, 5.97, 2.11], [3.429, 2.637, 10.111], [8.804, 1.051, 0.333], [1.091, 10.796, 9.152], [7.451, 7.521, 10.209], [6.3, 5.38, 2.733], [2.382, 5.974, 10.948], [9.911, 7.814, 8.444], [7.732, 2.99, 10.239], [4.723, 7.71, 8.698], [6.109, 7.46, 1.227], [10.316, 3.014, 0.613], [4.091, 6.774, 4.846], [7.953, 3.632, 7.145], [2.223, 3.822, 6.56], [6.473, 3.422, 4.59], [1.488, 9.059, 1.493], [7.618, 2.689, 2.162], [6.709, 11.21, 8.321], [5.351, 3.178, 7.364], [6.967, 10.058, 5.309], [9.306, 9.087, 5.29], [8.275, 11.312, 3.057]], "Ta": [[9.249, 7.094, 10.051], [0.508, 3.209, 7.047], [7.692, 0.623, 9.79], [3.843, 0.11, 6.099], [3.572, 4.286, 11.08], [4.903, 0.252, 0.725], [11.349, 9.295, 4.946], [10.108, 5.944, 5.103], [2.758, 9.889, 3.038], [2.348, 4.187, 2.954], [6.648, 2.531, 6.113], [8.485, 11.032, 4.844], [2.437, 7.33, 1.071], [3.154, 6.763, 9.16], [5.575, 7.625, 10.808], [8.462, 3.25, 0.637], [8.883, 3.523, 8.714], [10.777, 1.047, 0.828], [5.724, 9.532, 8.274], [2.183, 0.809, 9.682], [2.315, 6.828, 5.39], [10.818, 8.408, 1.316]], "Zr": [[8.176, 10.449, 1.203], [3.481, 3.078, 7.976]]}}, "structure_relaxed_by_dft": {"cubic_cell_side_angstrom": 11.371, "positions_angstrom": {"Hf": [[5.757, 3.391, 2.604], [5.08, 6.9, 3.101], [0.607, 1.149, 4.42], [7.594, 8.129, 5.612], [8.0, 6.597, 2.048], [0.176, 9.023, 8.759]], "O": [[3.617, 8.079, 11.082], [3.56, 0.007, 10.651], [0.618, 6.818, 1.311], [3.954, 3.677, 3.578], [0.057, 7.227, 5.525], [8.06, 1.236, 5.76], [2.308, 3.763, 1.072], [1.249, 2.914, 3.69], [8.018, 5.014, 0.805], [10.418, 10.478, 1.039], [3.736, 8.338, 2.416], [5.331, 1.143, 5.724], [1.952, 8.511, 4.629], [8.251, 10.368, 10.438], [10.729, 3.813, 8.441], [9.073, 1.556, 8.759], [2.581, 6.668, 7.235], [11.084, 1.242, 2.578], [3.873, 10.39, 4.487], [6.861, 7.563, 3.84], [10.448, 11.114, 4.902], [1.614, 5.559, 4.144], [0.387, 9.474, 6.784], [0.969, 1.172, 11.148], [3.247, 4.821, 8.981], [8.653, 6.413, 6.018], [11.17, 1.821, 6.118], [9.011, 5.314, 9.532], [6.914, 8.38, 7.462], [10.715, 8.553, 10.65], [6.146, 0.993, 10.807], [1.133, 10.605, 3.838], [5.102, 1.577, 1.951], [9.384, 5.91, 3.34], [4.843, 5.913, 10.467], [9.604, 6.862, 0.605], [10.876, 8.5, 3.227], [6.135, 10.344, 1.343], [1.436, 2.264, 8.462], [3.491, 0.929, 7.942], [4.263, 9.903, 7.161], [5.052, 3.9, 0.73], [10.836, 4.421, 5.808], [1.628, 7.871, 9.229], [5.63, 9.508, 10.167], [3.299, 11.133, 1.845], [2.332, 0.976, 5.473], [8.71, 8.635, 1.807], [3.35, 5.953, 2.102], [3.422, 2.628, 10.097], [8.807, 1.051, 0.335], [1.103, 10.78, 9.14], [7.432, 7.526, 10.207], [6.279, 5.37, 2.702], [2.373, 5.96, 10.944], [9.88, 7.851, 8.434], [7.723, 2.987, 10.222], [4.731, 7.723, 8.717], [6.096, 7.467, 1.238], [10.313, 3.015, 0.629], [4.072, 6.749, 4.84], [7.986, 3.639, 7.135], [2.223, 3.854, 6.554], [6.479, 3.451, 4.589], [1.482, 9.059, 1.51], [7.608, 2.683, 2.173], [6.705, 11.224, 8.314], [5.371, 3.181, 7.383], [6.956, 10.042, 5.298], [9.301, 9.092, 5.29], [8.267, 11.327, 3.046]], "Ta": [[9.24, 7.11, 10.049], [0.504, 3.221, 7.042], [7.7, 0.63, 9.785], [3.856, 0.113, 6.093], [3.576, 4.282, 11.073], [4.905, 0.235, 0.728], [11.352, 9.297, 4.948], [10.133, 5.943, 5.064], [2.75, 9.878, 3.038], [2.338, 4.189, 2.944], [6.656, 2.548, 6.113], [8.478, 11.027, 4.835], [2.428, 7.324, 1.075], [3.151, 6.764, 9.169], [5.567, 7.647, 10.81], [8.448, 3.237, 0.64], [8.901, 3.527, 8.718], [10.783, 1.058, 0.821], [5.723, 9.533, 8.271], [2.197, 0.803, 9.657], [2.293, 6.819, 5.394], [10.797, 8.414, 1.321]], "Zr": [[8.164, 10.446, 1.206], [3.485, 3.083, 7.962]]}}, "run_times": ["melt and quench on the learned potential PET-MAD-S 1.6 (with VASP's single points, to correct its pressure), 6 runs (101 to 104 atoms): 6,402 to 12,570 s each on 4 vCPUs (AMD EPYC, Intel Xeon).", "r²SCAN+rVV10 relaxation in VASP, 6 runs (101 to 104 atoms): 387 to 5,026 s each on 16 vCPUs (AMD EPYC, Intel Xeon).", "r²SCAN response to a field in VASP, 4 runs (101 to 104 atoms): 1,949 to 3,487 s each on 16 vCPUs (AMD EPYC).", "r²SCAN+rVV10 force constants in VASP, 4 runs (101 to 104 atoms): 601 to 921 s each on 16 vCPUs (AMD EPYC, Intel Xeon).", "r²SCAN+rVV10 elastic constants in VASP, 6 runs (101 to 104 atoms): 1,292 to 1,478 s each on 16 vCPUs (AMD EPYC, Intel Xeon).", "HSE06 levels in VASP, 4 runs (101 to 104 atoms): 314 to 1,275 s each on 16 vCPUs (AMD EPYC, Intel Xeon).", "r²SCAN optical spectrum in VASP, 4 runs (101 to 104 atoms): 745 to 1,023 s each on 16 vCPUs (AMD EPYC)."]}